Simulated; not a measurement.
{"formula": "HfZr5N3", "space_group": "Cmmm", "property": "orbital make-up of the electronic states", "method": {"name": "r²SCAN, with Löwdin's projections of the states", "program": "our DFT code", "known_error": "In our tests on 61 crystals, our DFT code and VASP agreed within 0.05 eV on a centre and 1 point on a share nine times in ten, but another choice of orbitals often changes a share by 10 to 60% of itself, and typically moves a centre by 0.1 eV, or by 0.3 for an early metal's d and 0.7 for a metal's p."}, "notes": ["Our DFT code projects the states on free atoms' orbitals, made orthogonal by Löwdin's method, and our own script averages over energy, so counts and shares are approximate.", "A shell's centre is the mean energy of the middle 80% of its filled states, over all its element's atoms, and its marks are the means around their 10% and 90% points. Its count includes its share of the bonds, so a formally empty shell has one too.", "What a shell has below the lowest energy that is counted, as in the 2s bands of N, O and F, is left out, so its count can be short.", "Energies are from the Fermi level, and states are counted down to −12 eV. A shell may have gaps between its marks, so its centre is a mean and needn't be a level. Weight in a distant band can pull a mark far out, and the centre too.", "Densities of states are of both spins, and are converged to about 5%, except beside narrow peaks and in dips. Those at the Fermi level are averaged over about 0.1 eV, so beside a steep edge they take in its tail.", "The rest of the states lies in shells that aren't named, such as most elements' outer s, or in no orbital, as between the atoms. Most metals' empty p shells aren't projected on, so their neighbours' counts and shares take in part of that weight.", "These states are calculated without spin–orbit coupling, which would split Hf 5d."], "structure": {"cell": {"a": 7.662, "b": 22.836, "c": 3.294}, "sites": [["Hf", "4i", 0, 0.0984, 0], ["Zr", "4h", 0.2039, 0, 0.5], ["Zr", "4i", 0, 0.2341, 0], ["Zr", "4i", 0, 0.4321, 0], ["Zr", "8q", 0.2038, 0.3336, 0.5], ["N", "2a", 0, 0, 0], ["N", "2c", 0.5, 0, 0.5], ["N", "4i", 0, 0.333, 0], ["N", "4j", 0, 0.1646, 0.5]], "relaxed_in": "r²SCAN", "starting_structure": "a calculated one from the Alexandria database"}, "values": {"filled_shells": {"Hf 5d": {"electrons_per_atom": 2.7, "centre_eV": -2.23, "lower_mark_eV": -5.6, "upper_mark_eV": -0.4}, "Zr 4d": {"electrons_per_atom": 2.8, "centre_eV": -2.11, "lower_mark_eV": -5.4, "upper_mark_eV": -0.4}, "N 2p": {"electrons_per_atom": 4.1, "centre_eV": -4.88, "lower_mark_eV": -6.0, "upper_mark_eV": -3.6}}, "states_at_the_fermi_level_per_eV_per_atom": 0.42, "mean_states_per_eV_per_atom_in_ranges_from_the_fermi_level": {"−1.5 to 0 eV": 0.71, "−0.3 to 0 eV": 0.48, "0 to 0.3 eV": 0.37, "0 to 1.5 eV": 0.52}, "shares_at_the_fermi_level_percent": {"Zr 4d": 72, "Hf 5d": 13, "N 2p": 7, "the rest": 9}, "states_at_the_fermi_level_per_eV_per_atom_of_its_element": {"Hf 5d": 0.48, "Zr 4d": 0.55, "N 2p": 0.085}}, "ground_state": {"method": "r²SCAN", "program": "our DFT code", "energy_above_hull_meV_per_atom": 2, "magnetic_order": "none"}, "notes_on_the_results": {"notes": ["Within 1.5 eV of the Fermi level the density of states, per eV and atom and averaged over about 0.1 eV, is highest (1.17) at −1.10 eV. It stays above half of that from −1.38 to −0.28 eV. Within 1.5 eV of the Fermi level it is lowest (0.33) at +0.30 eV."]}, "run_times": {"this_property": ["Our DFT code, r²SCAN single point with density of states (18 atoms, 275 k-points, 1,620-point k-mesh for the density of states): 71 s on 16 vCPUs (AMD EPYC)."]}}